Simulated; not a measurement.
{"formula": "Li2GeO3", "space_group": "Cmc2_1", "property": "the elastic constants, and the bulk, shear and Young's moduli", "method": {"name": "small strains, starting from the crystal as relaxed in BEEF-vdW", "program": "VASP 6.6.1", "run_in": "BEEF-vdW", "as_run": ["VASP strained the relaxed crystal, in BEEF-vdW."], "in_general": "The cell is strained slightly along each independent direction, its atoms are relaxed, and the elastic constants are read from the stresses, in the ground state's own method and magnetic order. The moduli are Hill's means for a dense polycrystal at 0 K. They say how a perfect crystal gives at first, and nothing of when it yields or breaks. Our DFT code, VASP or ABINIT gives the forces and stresses, and our own scripts fit the constants to them. Outside our DFT code they also relax the atoms, and they correct VASP's stress for its cutoff."}, "notes": ["VASP strained the relaxed crystal, in BEEF-vdW."], "structure": {"cell": {"a": 9.692, "b": 5.535, "c": 4.956}, "sites": [["Li", "8b", 0.175, 0.1566, 0], ["Ge", "4a", 0, 0.3216, 0.4877], ["O", "4a", 0, 0.3644, 0.8578], ["O", "8b", 0.1535, 0.1822, 0.3949]], "relaxed_in": "BEEF-vdW", "starting_structure": "a measured one from the Crystallography Open Database"}, "values": {"bulk_modulus_in_GPa": 70, "shear_modulus_in_GPa": 44, "Young's_modulus_in_GPa": 109}, "notes_on_the_results": {"notes": ["Elastic constants in GPa (atoms relaxed under strains of about 1%, x along a and y in the plane of a and b): C₁₁ = 130, C₁₂ = 41.4, C₁₃ = 41.7, C₂₂ = 122, C₂₃ = 40.3, C₃₃ = 132, C₄₄ = 52.0, C₅₅ = 43.4, C₆₆ = 38.6.", "A polycrystal, by Hill's mean: bulk modulus 70.1 GPa, shear modulus 44.0 GPa, Young's modulus 109 GPa, Poisson's ratio 0.24."]}, "run_times": {"this_calculation": ["The learned potential PET-OMat, finite-difference Hessian to precondition DFT's relaxation, 7 runs (12 atoms): 10 to 14 s each on 4 vCPUs (AMD EPYC), summing to 86 s.", "VASP, BEEF-vdW relaxation in a fixed cell for the elastic constants, 7 runs (12 atoms, 144 k-points): from 2.6 min (3 steps) to 4.7 min (4 steps) on 16 vCPUs, summing to 24 min.", "Together these used 6.5 vCPU-hours."]}}